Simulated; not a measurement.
{"formula": "AlSnBrCl4", "space_group": "C2/m", "property": "band gap", "method": {"name": "HSE06, without phonons or spin–orbit coupling, but for the values that name the coupling", "program": "dft"}, "notes": ["HSE06's band edges were sought on its k-mesh, at points where the ground state's bands lie at or near their edges, and where its own levels pointed to a narrower gap. So a place that symmetry doesn't fix is usually taken from those bands, and is only rough.", "The change that spin–orbit coupling makes to the gap is from HSE06 made self-consistent with it.", "Coordinates of k are in the reciprocal axes of the conventional cell."], "values": {"band_gap_eV": 4.23, "gap_type": "indirect", "valence_top_at": "zone-boundary point k = (0.5, 0.5, −0.5)", "conduction_bottom_at": "near k = (0.6, 0.5, −0.21)", "least_direct_gap_eV": 4.28, "least_direct_gap_at": "zone-boundary point k = (0.5, 0.5, −0.5)", "band_gap_with_spin_orbit_eV": 4.17, "least_direct_gap_with_spin_orbit_eV": 4.22}, "structure": {"cell": {"a": 11.639, "b": 9.03, "c": 9.526, "beta": 114.49}, "sites": [["Al", "4i", 0.1404, 0, 0.3371], ["Sn", "4i", 0.4381, 0, 0.7635], ["Br", "4i", 0.3317, 0, 0.9689], ["Cl", "4i", 0.1589, 0, 0.571], ["Cl", "4i", 0.3286, 0, 0.3531], ["Cl", "8j", 0.0284, 0.1843, 0.2075]], "relaxed_in": "r²SCAN+rVV10", "starting_structure": "a calculated one from the Alexandria database"}, "ground_state": {"method": "r²SCAN+rVV10", "program": "dft", "energy_above_hull_meV_per_atom": 44, "band_gap_eV": 3.71, "band_gap_with_spin_orbit_eV": 3.64, "magnetic_order": "none"}, "notes_on_the_results": {"notes": ["At their nearest, the two edges' k-points lie 0.24 Å⁻¹ apart."], "on_the_method": {"known_error": "In our tests on ten ionic halides to which it gave 4 to 6 eV, HSE06 was 1.1 to 2.6 eV narrower than the measured band gap."}}, "run_times": {"this_property": ["HSE06 single point with band energies, 2 runs (14 atoms): 19 s (9 k-points, bands at 2 k-points) and 23 s (12 k-points, bands at 4 k-points) on 16 vCPUs (Intel Xeon).", "HSE06+SOC single point with band energies (14 atoms, 9 k-points, bands at 2 k-points): 96 s on 16 vCPUs (Intel Xeon).", "Together these used 37 vCPU-minutes."]}}